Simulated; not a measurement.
{"formula": "Sr2Cu2ZnO2S2", "space_group": "I4/mmm", "property": "lattice thermal conductivity", "of": {"temperature_K": 600}, "method": {"name": "the phonons' Boltzmann equation with three-phonon, four-phonon and isotope scattering, and wave-like tunnelling between branches, on forces from r²SCAN", "program": "The DFT code, phono3py 4.13 and FourPhonon 1.3, with our own scripts for the force constants", "known_error": "In our tests near 300 K, some in PBEsol, crystals that were too anharmonic for this method or had imaginary modes came out at 0.3 to 4 times the measured value."}, "notes": ["The crystal is taken as perfectly ordered, and any mixing of its elements on one kind of site, as in a solid solution, would usually lower the conductivity, and greatly if their masses differ widely.", "Wavevectors q are in the reciprocal axes of the conventional cell.", "The remaining notes are on the crystal's structure and ground state.", "r²SCAN puts Cu's and Ag's filled d levels too high, so such a compound's gap is typically 0.6 to 1.1 eV too narrow, and can close."], "caution": "Some of these results are doubtful; see the notes after them.", "structure": {"cell": {"a": 3.99, "c": 17.769}, "sites": [["Sr", "4e", 0, 0, 0.4081], ["Cu", "4d", 0, 0.5, 0.25], ["Zn", "2a", 0, 0, 0], ["O", "4c", 0, 0.5, 0], ["S", "4e", 0, 0, 0.1737]], "relaxed_in": "r²SCAN", "starting_structure": "a calculated one from the Materials Project"}, "values": {"conductivity_W_per_m_K": null}, "ground_state": {"method": "r²SCAN", "program": "dft", "energy_above_hull_meV_per_atom": 76, "magnetic_order": "none"}, "notes_on_the_results": {"notes": ["The conductivity isn't settled, since at 600 K the calculated widths of its phonons are on average 35.0% of their frequencies, counting none as over 100%, and we trust this perturbation theory only up to 8%. Without four-phonon scattering, whose calculated rates are unsure once they are so high, the mean width would be 14.6%. The fitted force constants give no imaginary phonon.", "The solution itself came to 0.85 W/(m K), as a mean over directions. That and the figures below may be far off, and count as no values. In our tests, crystals that were too anharmonic mostly came out at 0.4 to 0.9 times their measured conductivities, but CuI at 4 times. The force constants were fitted to the forces in 86 randomly displaced supercells, with Born charges found by perturbation theory with r²SCAN.", "By direction, the solution came to 1.09 W/(m K) in the plane of a and b, and 0.37 along c.", "The heat capacity is 2.57 MJ/(m³ K). In displacements as large as classical thermal motion's, the cubic forces are 30% of the harmonic ones. The strongest bonds set that figure, which says little of a loosely held atom. Over all the modes, most of which carry little heat, the phonons' widths are on average 35.0% of their frequencies, and would be 14.6% without four-phonon scattering. Four-phonon collisions make 28% of the scattering of those that carry the heat.", "Half of the heat is carried by phonons below 203 cm⁻¹, and nine tenths below 458, in a spectrum that reaches 632. Half is carried by free paths of over 0.62 nm, in modes that hold 8.0% of the heat capacity. Half is carried by phonons that are faster than 2.7 km/s, and half by those that live longer than 0.16 ps. These medians follow whichever modes still carry the heat, so more scattering can raise them. Those figures are of the mean over directions. In the worst one, half of the heat is carried by modes that hold 0.10% of the heat capacity, and the carriers' velocities have a median component that way of 1.6 km/s, and their lifetimes a median of 1.8 ps. In the best, those are 3.8%, 2.1 km/s and 0.15 ps.", "By frequency, in steps of 100 cm⁻¹ from zero, the shares of the heat are 26, 23, 17, 16, 10 and 6%, with 1% above 600. By branch, counted from the lowest at each wavevector, the first 6 carry 10, 9, 3, 0, 0 and 0%, and the other 21 together 78%.", "These are the 8 modes with the largest shares of the heat on this mesh of 1,014 wavevectors, each with its number of equivalent wavevectors, its frequency, speed and lifetime, and their joint share: branch 2 at q = (1/13, 0, 0), ×4, 20 cm⁻¹, 2.9 km/s, 6.6 ps, 2.4%; branch 1 at q = (1/13, 0, 0), ×4, 18 cm⁻¹, 2.8 km/s, 6.6 ps, 2.2%; branch 3 at q = (1/13, 0, 0), ×4, 36 cm⁻¹, 5.1 km/s, 1.9 ps, 2.1%; branch 1 at q = (1/13, 0, 1/3), ×8, 24 cm⁻¹, 2.3 km/s, 4.7 ps, 1.8%; branch 2 at q = (1/13, 0, 1/3), ×8, 26 cm⁻¹, 2.7 km/s, 2.3 ps, 1.2%; branch 25 at q = (6/13, 4/13, 1/3), ×16, 314 cm⁻¹, 11 km/s, 0.08 ps, 1.1%; branch 25 at q = (6/13, 4/13, 2/3), ×16, 315 cm⁻¹, 11 km/s, 0.08 ps, 1.0%; branch 2 at q = (1/13, 1/13, 1/3), ×8, 32 cm⁻¹, 2.6 km/s, 2.2 ps, 1.0%. The modes nearest Γ also stand for the longer waves that the mesh misses, so their shares, and those of the lowest frequencies, depend on the mesh. The four-phonon rates are sampled at random, so the lifetime and share of a mode that is scattered mostly that way can be far off.", "It would be 58% higher without four-phonon scattering, the same with one isotope of each element, and 2% lower by relaxation times, which treat every collision as resisting the flow. The rise without four-phonon scattering is more than those collisions' share suggests, partly since it rests on modes with little other scattering, which are sampled coarsely. Tunnelling between modes gives 42% of it, or 0.35 W/(m K), which is left out of the shares of the heat above. Our own correction for the longest sound waves, which phono3py's mesh samples poorly, gives 3% of the conductivity. In grains of 100 nm, whose walls scatter every phonon, it is 0.84 W/(m K), or 99% as much. Of the heat in those grains, tunnelling aside, half is carried below 204 cm⁻¹ and nine tenths below 458, and the lowest three branches carry 19%. With the bulk crystal's tunnelling, the conductivity within such a grain is 1.08 W/(m K) along a, 1.08 along b and 0.36 along c. Tunnelling isn't calculated again for the mean values without four-phonon scattering, with one isotope of each element and in grains, but is held at 0.35 W/(m K).", "By the fitted force constants, the lowest optical mode at Γ is 59 cm⁻¹, moving the atoms mostly perpendicular to c, with 86% of its kinetic energy on Cu and 12% on S; and the lowest mode of the waves that double the cell, at the zone-boundary point q = (0, 0, 1), is 43 cm⁻¹, moving the atoms mostly perpendicular to c, with 41% of its kinetic energy on Sr, 25% on Cu and 17% on Zn.", "At 600 K its phonons are strongly damped. Heat then also shifts their frequencies, which is left out, and can change the value by a third or more.", "A separate calculation of its harmonic spectrum, by frozen waves, found no imaginary mode at its own wavevectors."]}, "run_times": {"this_property": ["Drawing of randomly displaced supercells: 1 s on 4 vCPUs (AMD EPYC).", "r²SCAN single point, 82 runs: from 16 s (27 atoms, 12 k-points) to 47 s (45 atoms, 2×2×2 k-mesh) on 4 vCPUs (AMD EPYC), summing to 42 min.", "r²SCAN single point, 8 runs: from 13 s (27 atoms, 36 k-points) to 30 s (45 atoms, 3×3×3 k-mesh) on 16 vCPUs (AMD EPYC), summing to 2.5 min.", "r²SCAN DFPT permittivity and Born charges with their ground state (9 atoms, 100 k-points, further k-points of its own for the field's response): 36 s on 4 vCPUs (AMD EPYC).", "phono3py and FourPhonon, phonon Boltzmann transport with three-phonon scattering and randomly sampled four-phonon processes, after a fit of force constants to given forces (9 atoms, 1,014 three-phonon q-points): 3.1 min on 16 vCPUs (Intel Xeon).", "Together these used 4.4 vCPU-hours."]}}